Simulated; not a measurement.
{"formula": "B5H9", "space_group": "I4mm", "property": "relaxed structure and formation energy", "method": {"name": "r²SCAN+rVV10", "program": "dft", "known_error": "On molecular and organic crystals with hydrogen in our tests, none with a Hubbard U, it put 14 formation energies 0.1 eV per atom below their measured enthalpies, and made volumes 5% too small, on average. Its competing phases and elements may have used any of our builds. Put on one zero, their energies agreed within 0.13 meV per atom in nine of ten, but about one magnetic run in fifty ended in another state."}, "notes": ["The hull is built from a list of measured and predicted phases of these elements, in the same method. Most of those were relaxed by a learned potential and then loosely by DFT, which in a few left the potential's cell as it was.", "The formation energy leaves out zero-point energy, which matters with so much hydrogen.", "The cohesive energy is relative to free atoms, and not to free molecules.", "A label such as B1 counts that element's sites, in the structure's order.", "The formation energy is relative to α-rhombohedral B and H₂ molecules.", "Another structure of this formula may hold other molecules, as an isomer does, and then isn't a form of the same compound.", "In a crystal of molecules, the gap in r²SCAN+rVV10 was typically 35 to 45% narrower than by G₀W₀ in our tests."], "values": {"formation_energy_eV_per_atom": -0.043, "energy_above_hull_meV_per_atom": 33, "cohesive_energy_eV_per_atom": 3.8, "band_gap_eV": 5.89, "gap_is_direct": false, "least_direct_gap_eV": 6.16, "density_g_per_cm3": 0.82, "volume_Å3_per_atom": 9.12, "magnetic_order": "none", "dimensions_of_bonding": 0, "is_polar": true, "nearest_neighbours_Å": {"B–H": 1.18}, "neighbours": {"B1": "1 H at 1.18 Å and 4 B at 1.69 Å", "B2": "3 H (1 at 1.18 and 2 at 1.35 Å) and 3 B (1 at 1.69 and 2 at 1.79 Å)", "H1": "1 B at 1.18 Å", "H2": "2 B at 1.35 Å (83° apart)", "H3": "1 B at 1.18 Å"}, "lowest_mixture_of_other_formulas": [{"formula": "B10H14", "space_group": "P2/c", "share_of_atoms": 0.857, "formation_energy_eV_per_atom": -0.088, "structure_is_from": "the Materials Project"}, {"formula": "H2", "space_group": "I4/mmm", "share_of_atoms": 0.143, "formation_energy_eV_per_atom": -0.004, "structure_is_from": "the Materials Project"}], "energy_above_that_mixture_meV_per_atom": 33}, "measured": ["Measured at an unlisted temperature: a = 7.160 Å and c = 5.380 Å (Dulmage and Lipscomb, Acta Crystallographica 5, 260, 1952; COD 2310830). The relaxed volume is 7.5% smaller. In the measured cell, the relaxed fractional coordinates put every atom but H within 0.07 Å of its measured place, and every H within 0.40 Å. A measured place of H is often rough, above all where it was found with X-rays, which hardly see H and put it too near the atom that it is bonded to.", "Measured: density 0.76 g/cm³ (tetragonal, single crystal).", "Measured: volume 9.85 Å³/atom (diffraction)."], "structure": {"cell": {"a": 7.02, "c": 5.179}, "sites": [["B", "2a", 0, 0, 0], ["B", "8d", 0.1799, 0, 0.2167], ["H", "2a", 0, 0, 0.7717], ["H", "8c", 0.1359, 0.1359, 0.3901], ["H", "8d", 0.3472, 0, 0.1902]], "relaxed_in": "r²SCAN+rVV10", "before_relaxation": {"source": "a measured one from the Crystallography Open Database", "space_group": "I4mm", "cell": {"a": 7.16, "c": 5.38}, "sites": [["B", "2a", 0, 0, 0], ["B", "8d", 0.175, 0, 0.202], ["H", "2a", 0, 0, 0.775], ["H", "8c", 0.136, 0.136, 0.367], ["H", "8d", 0.328, 0, 0.11]]}}, "notes_on_the_results": {"notes": ["DFT reaches this structure both by itself and after a learned potential has taken the relaxation's first steps. No distortion of lower symmetry was looked for, except any that an order of spins or orbitals brings, so the crystal may be unstable against one.", "Its volume ends 7% smaller than in the measured structure from which it began. The calculation leaves out thermal and zero-point expansion.", "Through its 1 H, B1 shares no corner. Through its 3 H, B2 shares corners with 2 B (B–H–B 83°).", "The strongest bonds, judged by their lengths, form separate B₅H₉ groups, and the shortest contact between those is H–H at 2.15 Å.", "Another structure of this formula, one from the Materials Project in space group P4_1, lies 3 meV per atom below the crystal, which counts as a tie, and its volume is about 5% smaller.", "No moments survive from a start with parallel spins.", "The band gap is indirect, from the zone-boundary point k = (1, 0, 0) to Γ. The least direct gap lies at Γ. Here k is in the reciprocal axes of the conventional cell."]}, "run_times": {"relaxation_and_ground_state": ["r²SCAN+rVV10 single point, 2 runs (14 atoms, spin-polarised): 8 s (4×4×4 k-mesh) and 11 s (96 k-points) on 4 vCPUs (AMD EPYC).", "r²SCAN+rVV10 relaxation, 3 runs (14 atoms): from 9 s (96 k-points, 2 steps) to 14 s (4×4×4 k-mesh, 9 steps) on 4 vCPUs (AMD EPYC), summing to 33 s.", "r²SCAN+rVV10 relaxation (14 atoms, 7×7×7 k-mesh, 2 steps): 7 s on 16 vCPUs (AMD EPYC).", "r²SCAN+rVV10 single point with band energies, 2 runs (14 atoms, 96 k-points): 6 s (bands at 6 k-points) and 9 s (bands at 60 k-points) on 4 vCPUs (AMD EPYC).", "Together these used 6.3 vCPU-minutes."]}}